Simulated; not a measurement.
{"formula": "Ba4VN4", "space_group": "P-1", "property": "spin–orbit splittings at the band edges", "method": {"name": "r²SCAN with spin–orbit coupling", "program": "dft", "known_error": "In our tests on 11 semiconductors with no atom heavier than tellurium, r²SCAN's split-off energies were typically 5% under the measured ones (in Carrier and Wei, arXiv:cond-mat/0403409), while its gaps are usually too narrow, and its spin splittings have had only one test against measurement (Sakano et al., arXiv:1205.3005)."}, "notes": ["The bands, and so the gap, were made self-consistent with spin–orbit coupling, with no atom moved.", "The crystal has an inversion, which with time reversal keeps every level twofold, so no band's spins are split.", "Coordinates of k are in the reciprocal axes of the conventional cell."], "caution": "The crystal's structure or ground state is in some doubt; see the notes after the results.", "structure": {"cell": {"a": 6.666, "b": 7.185, "c": 9.863, "alpha": 69.52, "beta": 75.48, "gamma": 69.77}, "sites": [["Ba", "2i", 0.0858, 0.2429, 0.4439], ["Ba", "2i", 0.1733, 0.1803, 0.0277], ["Ba", "2i", 0.3893, 0.6968, 0.8543], ["Ba", "2i", 0.4, 0.3012, 0.6585], ["V", "2i", 0.1768, 0.685, 0.2187], ["N", "2i", 0.0599, 0.0944, 0.7839], ["N", "2i", 0.1336, 0.4949, 0.1542], ["N", "2i", 0.245, 0.5538, 0.4046], ["N", "2i", 0.4143, 0.7601, 0.1027]], "relaxed_in": "r²SCAN", "starting_structure": "a calculated one from the Materials Project"}, "values": {"r²SCAN_gap_without_the_coupling_eV": 0.16, "r²SCAN_gap_with_the_coupling_eV": 0.16, "valence_top_at": "near k = (0.42, 0.54, 0)", "conduction_bottom_at": "near k = (0.24, 0.65, 0.42)", "valence_spin_splitting_meV": 0, "valence_spin_splitting_coefficient_α_eV_Å": 0, "conduction_spin_splitting_meV": 0, "conduction_spin_splitting_coefficient_α_eV_Å": 0}, "ground_state": {"method": "r²SCAN", "program": "dft", "energy_above_hull_meV_per_atom": 26, "magnetic_order": "none"}, "notes_on_the_results": {"notes": ["Without the coupling, neither edge is a threefold level that lies clear of the other bands, so no split-off energy is given.", "The remaining notes are on the crystal's structure and ground state.", "In r²SCAN, a gap as narrow as this crystal's is often half the real one, or less."]}, "run_times": {"this_property": ["r²SCAN+SOC single point with band energies (18 atoms, 48 k-points, with a search for the band edges over many further k-points): 41 s on 16 vCPUs (AMD EPYC)."]}}